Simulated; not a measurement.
{"material": "A free film of rutile (P4₂/mnm) SnO2 with (110) faces, 2 layers of cations thick, at its crystal's own lattice, bare", "series": ["A free film of rutile (P4₂/mnm) SnO2 with (110) faces, at its crystal's own lattice, bare. What changes is the thickness.", "A free film of a compound in the phase rutile (P4₂/mnm) with (110) faces, 2 layers of cations thick, at its crystal's own lattice, bare. What changes is the compound."], "method": "Plane-wave PAW DFT in VASP 6.6.1, with static nuclei and a 600 eV cutoff, on a neutral periodic film of Sn4O8 with 14 Å of vacuum and a dipole correction. It was cut from the crystal's r²SCAN+rVV10 structure (indexed on a cell of 4.748, 4.748 and 3.201 Å at 90.0°, 90.0° and 90.0°), with a face of 3.201 × 6.715 Å at 90.0°. Energies are on a 4×2 k-mesh that is shifted off Γ. Levels are on a 6×4 one with Γ, which can miss a band's edge, and so are HSE06's energies, as differences from r²SCAN+rVV10's. One-shot HSE06 is HSE06's energy and levels on r²SCAN+rVV10's orbitals, without self-consistency. There is no vibrational energy, substrate or electrode. The learned potential PET-MAD, with an electrostatic term of ours, relaxed 154 arrangements of a face on 1 cut between the layers of cations, with the inside held, and then 10 whole films. With its steps, r²SCAN+rVV10 relaxed 1 structure. No larger cell was searched, and no other phase unless the film fell into it. Every atom was free, with no symmetry. The other functionals' values are single points on that structure and on its crystal's. By our own marks, a film keeps its phase if at most a twentieth of its middle layers' bonds break, as few are new, and as vectors they lie within 0.35 Å of the crystal's on average. A bond that moves by over 1.2 Å counts as broken.", "known_errors": ["r²SCAN+rVV10's bare surface energies, as means over Wulff shapes, against 17 measured on oxides, nearly all by calorimetry on powders: 28% off on average (our mark is 25%), and 7 are too large in size; the changes between them are 79% off (mark 50%), and 37 of 49 go the right way. This missed our marks. The measurements disagree too: monoclinic ZrO2 has 3.45 J/m² by its heat of solution (Radha et al., 2009), and 1.93 by that of adsorbing water (Drazin and Castro, 2015).", "r²SCAN+rVV10's shifts of the outer atoms, against 18 from diffraction on TiO2, Al2O3, MgO and ZnO: 64% off on average (our mark is 40%), and 12 are too large in size; 16 of 18 have the right sign. This missed our marks.", "The crystals' ionisation energies in HSE06, one-shot or self-consistent, against 9 from photoemission on oxides and GaN: 7% off on average (our mark is 10%), and 3 are too large in size; the changes between them are 71% off (mark 50%), and 24 of 27 go the right way. This missed our marks.", "A search with twice the effort, from another seed, found a lower form, by over 0.02 J/m², in 0 of 40 bare films that keep their phase. The largest gain was 0.00 J/m², or 0% of their mean surface energy.", "The records give the forms so found, but a film with no such start may have missed as much.", "In PBEsol, Quantum ESPRESSO's energies for each area differ from VASP's by 1.1% on average, in 82 of our bare films.", "On average over the 16 of our bare SnO2 films that had both, one-shot HSE06 differs from self-consistent HSE06 by 1.1% in the energy for each area, +0.05 eV (+0.6%) in the ionisation energy and +0.01 eV (+0.5%) in the gap."], "thickness_at_the_crystal's_density_nm": 0.67, "r²SCAN+rVV10_phase": "Of the 18 bonds that its middle has as cut, it has broken 0, and it has made 0 new. As vectors they lie 0.26 Å from the crystal's. The coordination there is 5.3. So it keeps its phase.", "energies": {"about": "The film's energy over that of its crystal, for the area of its two faces, so it's their mean.", "surface_energy_J_per_m2": {"r²SCAN+rVV10": 1.389, "r²SCAN": 1.183, "PBEsol": 1.023, "LDA": 1.242, "one-shot HSE06": 1.087, "HSE06": 1.073, "spread_as_percent_of_the_main_value": 26}, "the_compound's_usual_phase": "rutile (P4₂/mnm)", "the_film's_energy_over_that_phase's_crystal_meV_per_cation": {"r²SCAN+rVV10": 931.5, "r²SCAN": 793.5, "PBEsol": 685.8, "LDA": 833.0, "one-shot HSE06": 728.9, "HSE06": 719.4}}, "r²SCAN+rVV10_stress": {"about": "The film's stress beyond its crystal's, as the mean of its two faces. It's positive where a face would shrink, and x is along the cell's first axis.", "surface_stress_N_per_m": {"xx": 3.61, "yy": 0.04, "xy": 0.0}}, "levels_eV": {"the_top's_vacuum_over_the_bottom's": {"r²SCAN+rVV10": 0.0, "r²SCAN": 0.0, "PBEsol": 0.0, "LDA": 0.0, "HSE06": 0.0}, "about_the_edges": "Against the vacuum beside each face. The film's own edges are its last filled and first empty levels, wherever in the film they lie. The crystal's edges are those of the bulk, placed by the mean potential at the middle layers' cations, so they leave out surface states and confinement.", "the_film's_own_edges": {"r²SCAN+rVV10": {"top": {"ionisation_energy": 8.09, "electron_affinity": 6.37}, "bottom": {"ionisation_energy": 8.09, "electron_affinity": 6.37}, "gap": 1.72}, "one-shot HSE06": {"top": {"ionisation_energy": 8.97, "electron_affinity": 6.22}, "bottom": {"ionisation_energy": 8.97, "electron_affinity": 6.22}, "gap": 2.74}, "HSE06": {"top": {"ionisation_energy": 8.93, "electron_affinity": 6.2}, "bottom": {"ionisation_energy": 8.93, "electron_affinity": 6.2}, "gap": 2.73}}, "the_crystal's_edges": {"r²SCAN+rVV10": {"top": {"ionisation_energy": 8.34, "electron_affinity": 6.56}, "bottom": {"ionisation_energy": 8.34, "electron_affinity": 6.56}, "gap": 1.78}, "one-shot HSE06": {"top": {"ionisation_energy": 9.2, "electron_affinity": 6.33}, "bottom": {"ionisation_energy": 9.2, "electron_affinity": 6.33}, "gap": 2.87}, "HSE06": {"top": {"ionisation_energy": 9.22, "electron_affinity": 6.34}, "bottom": {"ionisation_energy": 9.22, "electron_affinity": 6.34}, "gap": 2.88}}}, "r²SCAN+rVV10_structure": {"about": "Coordinations are Hoppe's effective ones, with their weighted bond lengths. An anion's charge is Bader's, with its hydrogens'. A face's anions are those down to 1.2 Å under its outer layer of cations.", "space_group_within_0.05_A": "Pmma", "its_cut_leaves_two_like_faces": true, "the_crystal": {"coordination": 6.0, "bond_A": 2.061, "bader_charge_e": 2.61, "anions": ["4 O on 3 cations at 2.06 Å, -1.30 e"]}, "layers_of_cations_from_the_top": {"coordination": [5.3, 5.3], "bond_A": [2.055, 2.055], "bader_charge_e": [2.52, 2.52]}, "spacings_between_them_A": [3.447], "their_changes_from_the_crystal's_percent": [2.7], "each_face's_anions_and_any_foreign_ones_inside": {"top": ["1 O on 2 cations at 1.97 Å, -1.20 e", "3 O on 3 cations at 2.09 Å, -1.28 e"], "bottom": ["1 O on 2 cations at 1.97 Å, -1.20 e", "3 O on 3 cations at 2.09 Å, -1.28 e"]}, "cell_A": [[3.201, 0.0, 0.0], [0.0, 6.715, 0.0], [0.0, 0.0, 20.4]], "fractional_positions": {"O": "0.0001 0.0010 0.6557; 0.5001 0.6870 0.5873; 0.5001 0.3130 0.5868; 0.0000 0.9993 0.5270; 0.0000 0.5006 0.4730; 0.5000 0.1869 0.4132; 0.5000 0.8129 0.4127; 0.0000 0.4989 0.3443", "Sn": "0.5001 0.0001 0.5993; 0.0001 0.5002 0.5697; 0.0000 0.9997 0.4303; 0.5000 0.4998 0.4007"}}, "run_times": ["a crystal's r²SCAN+rVV10 relaxation in VASP, with steps from PET-MAD, 2 runs (6 to 12 atoms): 398 to 861 s each on 16 vCPUs (AMD EPYC).", "a search of the faces with the learned potential PET-MAD, 2 runs (12 atoms): 85 to 109 s each on 16 vCPUs (Intel Xeon).", "a film's r²SCAN+rVV10 relaxation in VASP, with steps from PET-MAD (12 atoms): 548 s on 8 vCPUs (Intel Xeon).", "a film's single points in VASP, in r²SCAN+rVV10, r²SCAN, PBEsol and the LDA, with Bader's charges by critic2 (12 atoms): 369 s on 8 vCPUs (Intel Xeon).", "a film's one-shot HSE06 single point in VASP, after one in r²SCAN+rVV10 (12 atoms): 256 s on 16 vCPUs (AMD EPYC).", "a film's HSE06 single point in VASP, after one in r²SCAN+rVV10 (12 atoms): 2,913 s on 32 vCPUs (AMD EPYC).", "a crystal's single points in VASP, in r²SCAN+rVV10, r²SCAN, PBEsol and the LDA, with Bader's charges by critic2 (6 atoms): 240 s on 8 vCPUs (AMD EPYC).", "a crystal's one-shot HSE06 single point in VASP, after one in r²SCAN+rVV10, 2 runs (6 atoms): 343 to 525 s each on 16 vCPUs (AMD EPYC).", "a crystal's HSE06 single point in VASP, after one in r²SCAN+rVV10, 2 runs (6 atoms): 9,553 to 15,504 s each on 32 vCPUs (AMD EPYC, Intel Xeon).", "a crystal's single points in VASP, in r²SCAN+rVV10, r²SCAN, PBEsol and the LDA, with Bader's charges by critic2 (6 atoms): 265 s on 16 vCPUs (Intel Xeon)."]}